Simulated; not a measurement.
{"formula": "TiVMoIr", "space_group": "F-43m", "property": "orbital make-up of the electronic states", "method": {"name": "r²SCAN, with Löwdin's projections of the states", "program": "our DFT code", "known_error": "In our tests on 61 crystals, our DFT code and VASP agreed within 0.05 eV on a centre and 1 point on a share nine times in ten, but another choice of orbitals often changes a share by 10 to 60% of itself, and typically moves a centre by 0.1 eV, or by 0.3 for an early metal's d and 0.7 for a metal's p."}, "notes": ["Our DFT code projects the states on free atoms' orbitals, made orthogonal by Löwdin's method, and our own script averages over energy, so counts and shares are approximate.", "A shell's centre is the mean energy of the middle 80% of its filled states, over all its element's atoms, and its marks are the means around their 10% and 90% points. Its count includes its share of the bonds, so a formally empty shell has one too.", "Energies are from the Fermi level, and states are counted down to −12 eV, or −17 for Ti 3d, V 3d and Mo 4d. A shell may have gaps between its marks, so its centre is a mean and needn't be a level. Weight in a distant band can pull a mark far out, and the centre too.", "Densities of states are of both spins, and are converged to about 5%, except beside narrow peaks and in dips. Those at the Fermi level are averaged over about 0.1 eV, so beside a steep edge they take in its tail.", "The rest of the states lies in shells that aren't named, such as most elements' outer s, or in no orbital, as between the atoms. Most metals' empty p shells aren't projected on, so their neighbours' counts and shares take in part of that weight.", "These states are calculated without spin–orbit coupling, which would split Ir 5d."], "structure": {"cell": {"a": 6.133}, "sites": [["Ti", "4a", 0, 0, 0], ["V", "4b", 0.5, 0.5, 0.5], ["Mo", "4c", 0.25, 0.25, 0.25], ["Ir", "4d", 0.75, 0.75, 0.75]], "relaxed_in": "r²SCAN", "starting_structure": "a calculated one from the Alexandria database"}, "values": {"filled_shells": {"Ti 3d": {"electrons_per_atom": 2.8, "centre_eV": -2.63, "lower_mark_eV": -5.0, "upper_mark_eV": -1.0}, "V 3d": {"electrons_per_atom": 3.8, "centre_eV": -2.47, "lower_mark_eV": -4.7, "upper_mark_eV": -0.9}, "Mo 4d": {"electrons_per_atom": 5.5, "centre_eV": -2.38, "lower_mark_eV": -5.0, "upper_mark_eV": -0.9}, "Ir 5d": {"electrons_per_atom": 7.8, "centre_eV": -4.03, "lower_mark_eV": -5.0, "upper_mark_eV": -1.9}}, "states_at_the_fermi_level_per_eV_per_atom": 0.26, "mean_states_per_eV_per_atom_in_ranges_from_the_fermi_level": {"−1.5 to 0 eV": 0.72, "−0.3 to 0 eV": null, "0 to 0.3 eV": 0.54, "0 to 1.5 eV": 1.24}, "shares_at_the_fermi_level_percent": {"V 3d": 32, "Mo 4d": 19, "Ti 3d": 18, "Ir 5d": 8, "the rest": 23}, "states_at_the_fermi_level_per_eV_per_atom_of_its_element": {"Ti 3d": 0.18, "V 3d": 0.33, "Mo 4d": 0.19, "Ir 5d": 0.086}}, "ground_state": {"method": "r²SCAN", "program": "our DFT code", "energy_above_hull_meV_per_atom": 9, "magnetic_order": "none"}, "notes_on_the_results": {"notes": ["No value is given for the mean density of states from −0.3 to 0 eV, since the k-mesh may be too coarse for it.", "Within 1.5 eV of the Fermi level the density of states, per eV and atom and averaged over about 0.1 eV, is highest (2.51) at +0.90 eV. It stays above half of that from +0.58 to +1.08 eV. Within 1.5 eV of the Fermi level it is lowest (0.14) at −0.15 eV."]}, "run_times": {"this_property": ["Our DFT code, r²SCAN single point with density of states (4 atoms, 10×10×10 k-mesh, 19×19×19 k-mesh for the density of states): 18 s on 4 vCPUs (AMD EPYC)."]}}